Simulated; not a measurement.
{"formula": "FeCu2Zn", "space_group": "P4mm", "property": "relaxed structure and formation energy", "method": {"name": "r²SCAN", "program": "dft", "known_error": "On magnetic metals in our tests, it missed measured formation enthalpies by 0.08 eV per atom and volumes by 2% on average. Its competing phases and elements may have used any of our builds. Put on one zero, their energies agreed within 0.13 meV per atom in nine of ten, but about one magnetic run in fifty ended in another state."}, "notes": ["A learned potential took the relaxation's first steps, and DFT finished it. No distortion of lower symmetry was looked for, except any that an order of spins or orbitals brings, so the crystal may be unstable against one.", "The hull is built from a list of measured and predicted phases of these elements, in the same method. Most of those were relaxed by a learned potential and then loosely by DFT, which in a few left the potential's cell as it was.", "In our tests the cohesive energies of 22 transition metals missed by 0.4 eV per atom on average, and a compound carries its elements' errors in proportion.", "The states at the Fermi level are averaged over about 0.1 eV.", "A label such as Cu1 counts that element's sites, in the structure's order.", "The formation energy is relative to ferromagnetic bcc Fe, fcc Cu and hcp Zn.", "r²SCAN puts the magnetic metals Cr, Fe and Co too low in energy beside many of their compounds, so one that has been made can seem unstable, most of all where that element is among its competing phases. In our tests, the formation energies of CoSb, Co₂P, Zr₂Co, HfCo₂, FeGe, FeSi and Cr₃Si lay about 0.1 to 0.2 eV per atom above measured ones, but those of Pt's alloys with Cr or Fe (CrPt₃, FePt, FePt₃ and Fe₃Pt) lay about as far below.", "r²SCAN can give a metal moments that are too large, or that the real one lacks, and can choose the wrong order."], "values": {"formation_energy_eV_per_atom": 0.014, "energy_above_hull_meV_per_atom": 80, "cohesive_energy_eV_per_atom": 3.47, "band_gap_eV": 0.0, "states_at_fermi_level_per_eV_per_atom": 0.37, "unenhanced_sommerfeld_coefficient_mJ_per_K2_per_mol_of_atoms": 0.87, "density_g_per_cm3": 8.56, "volume_Å3_per_atom": 12.05, "magnetic_order": "ferromagnetic", "kind_of_order_is_decided_in_this_method": true, "net_moment_μB_per_formula_unit": 2.67, "dimensions_of_bonding": 3, "is_polar": true, "nearest_neighbours_Å": {"Cu–Cu": 2.53, "Fe–Fe": 2.56, "Zn–Zn": 2.56}, "neighbours": {"Fe": "4 Fe at 2.56 Å, 4 Cu at 2.57 Å and 4 Zn at 2.62 Å [cuboctahedron]", "Cu1": "8 Cu (4 at 2.53 and 4 at 2.56 Å) and 4 Zn at 2.59 Å [cuboctahedron]", "Cu2": "8 Cu (4 at 2.53 and 4 at 2.56 Å) and 4 Fe at 2.57 Å [cuboctahedron]", "Zn": "4 Zn at 2.56 Å, 4 Cu at 2.59 Å and 4 Fe at 2.62 Å [cuboctahedron]"}, "lowest_mixture_of_other_formulas": [{"formula": "Cu3Zn", "space_group": "Pm-3m", "share_of_atoms": 0.579, "formation_energy_eV_per_atom": -0.076, "structure_is_by_analogy": true}, {"formula": "Fe", "share_of_atoms": 0.25}, {"formula": "Cu5Zn8", "space_group": "I-43m", "share_of_atoms": 0.171, "formation_energy_eV_per_atom": -0.126, "structure_is_from": "the Materials Project"}], "energy_above_that_mixture_meV_per_atom": 80}, "structure": {"cell": {"a": 2.565, "c": 7.326}, "sites": [["Fe", "1a", 0, 0, 0], ["Cu", "1a", 0, 0, 0.4893], ["Cu", "1b", 0.5, 0.5, 0.2481], ["Zn", "1b", 0.5, 0.5, 0.7411]], "relaxed_in": "r²SCAN", "before_relaxation": {"source": "a calculated one from the Alexandria database", "space_group": "P4mm", "cell": {"a": 2.598, "c": 7.334}, "sites": [["Fe", "1a", 0, 0, 0], ["Cu", "1a", 0, 0, 0.489], ["Cu", "1b", 0.5, 0.5, 0.2447], ["Zn", "1b", 0.5, 0.5, 0.7455]]}}, "notes_on_the_results": {"notes": ["Another structure of this formula, one built by analogy in space group P4/mmm, lies 64 meV per atom above the crystal."]}, "run_times": {"relaxation_and_ground_state": ["The learned potential PET-OMat, first guess at the structure, which DFT may not use (4 atoms): 9 s on 4 vCPUs (AMD EPYC).", "r²SCAN single point, 10 runs: from 8 s (4 atoms, 196 k-points, spin-polarised) to 40 s (8 atoms, 486 k-points, spin-polarised, light settings) on 4 vCPUs (Intel Xeon), summing to 3.7 min.", "r²SCAN single point, 5 runs (spin-polarised): from 17 s (16 atoms, 256 k-points, light settings) to 44 s (8 atoms, 2,166 k-points) on 16 vCPUs, summing to 2.3 min.", "r²SCAN relaxation (4 atoms, 768 k-points, spin-polarised, 6 steps): 23 s on 4 vCPUs (Intel Xeon).", "r²SCAN relaxation, 2 runs (spin-polarised, 7 steps): 34 s (4 atoms, 4,332 k-points) and 63 s (8 atoms, 400 k-points) on 16 vCPUs (Intel Xeon).", "r²SCAN single point with band energies (4 atoms, 4,332 k-points, bands at 381 k-points, spin-polarised): 24 s on 16 vCPUs (Intel Xeon).", "Together these used 86 vCPU-minutes."]}}